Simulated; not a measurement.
{"formula": "Cu3Au8Al2", "space_group": "Cmmm", "property": "Mössbauer parameters", "of": {"nucleus": "197Au"}, "method": {"name": "r²SCAN", "program": "dft", "known_error": "Those of linear gold(I) were 11 to 38% too small, and those of square-planar gold(III) up to 1.9 mm/s off, most of all where the measured one is near zero."}, "notes": ["Spin–orbit coupling is left out, which can move the gradients at and beside Au. In our tests it moved some heavy elements' by next to nothing, and Bi's in Bi₂Se₃ by over half.", "Where the asymmetry is near 1, the signs and Vzz's axis say little.", "The line was fitted to shifts from −1.47 to +2.45 mm/s, so one outside that range may be further off."], "caution": "Some of these results are doubtful; see the notes after them.", "values": {"sites": {"Au1": {"isomer_shift_mm_per_s": null, "quadrupole_splitting_mm_per_s": 0.45, "Vzz_1e21_V_per_m2": 3.68, "asymmetry": 0.95, "Vzz_axis": "along b"}, "Au2": {"isomer_shift_mm_per_s": null, "quadrupole_splitting_mm_per_s": -0.65, "Vzz_1e21_V_per_m2": -6.01, "asymmetry": 0.38, "Vzz_axis": "along a"}, "Au3": {"isomer_shift_mm_per_s": null, "quadrupole_splitting_mm_per_s": 0.8, "Vzz_1e21_V_per_m2": 7.04, "asymmetry": 0.68, "Vzz_axis": "at 90° to its shortest bond (to Al)"}}}, "structure": {"cell": {"a": 8.413, "b": 12.688, "c": 4.148}, "sites": [["Cu", "2a", 0, 0, 0], ["Cu", "4h", 0.2393, 0, 0.5], ["Au", "4j", 0, 0.1361, 0.5], ["Au", "4j", 0, 0.3822, 0.5], ["Au", "8p", 0.251, 0.1286, 0], ["Al", "4i", 0, 0.2557, 0]], "relaxed_in": "r²SCAN", "starting_structure": "a calculated one from the Alexandria database"}, "ground_state": {"method": "r²SCAN", "program": "dft", "energy_above_hull_meV_per_atom": 60, "magnetic_order": "none"}, "notes_on_the_results": {"notes": ["The parameters are for atoms at rest. Velocities are for the γ ray of 77.3 keV. The splitting has the sign of eQVzz, for the ground level's tabulated quadrupole moment Q of +547 mb (Stone, IAEA, INDC(NDS)-0833, 2021). A site's number counts its element's sites in the structure's order.", "At Au1 the isomer shift comes out as +2.94 mm/s.", "At Au1, a coarser mesh of k-points changes the quadrupole splitting by 0.05 mm/s.", "At Au2 the isomer shift comes out as +2.32 mm/s.", "At Au3 the isomer shift comes out as +2.58 mm/s.", "At Au3, a coarser mesh of k-points changes the quadrupole splitting by 0.05 mm/s.", "By Löwdin's projections in the DFT code, Au1's d orbitals hold 9.71 electrons, and dxy + dx²−y² − (dxz + dyz)/2 − dz² is 0.00, with z along the axis of Vzz; Au2's d orbitals hold 9.70 electrons, and dxy + dx²−y² − (dxz + dyz)/2 − dz² is −0.04, with z along the axis of Vzz; Au3's d orbitals hold 9.71 electrons, and dxy + dx²−y² − (dxz + dyz)/2 − dz² is 0.00, with z along the axis of Vzz. These counts move charge from anions to cations, so they compare only between sites with like neighbours, and to about 0.03 electron. A positive imbalance makes Vzz more positive, but uneven p orbitals, which aren't counted, often outweigh it.", "The isomer shift is against a source in Pt, from the density at the nucleus by a straight line that is fitted to the measured shifts of 12 sites. It misses those by nearly a fifth of their range, so the shift isn't given as a value."]}, "run_times": {"this_property": ["r²SCAN single point with electric field gradients (13 atoms, 864 k-points): 49 s on 4 vCPUs (Intel Xeon).", "r²SCAN single point with electric field gradients on a coarser k-mesh as a check (13 atoms, 384 k-points): 34 s on 4 vCPUs (Intel Xeon).", "r²SCAN single point (13 atoms, 384 k-points): 33 s on 16 vCPUs (Intel Xeon).", "Together these used 14 vCPU-minutes."]}}